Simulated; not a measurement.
{"formula": "NaCaBiO3", "space_group": "C2/c", "property": "band gap", "method": {"name": "HSE06, without phonons or spin–orbit coupling, but for the values that name the coupling", "program": "dft", "known_error": "In our tests on 56 compounds of Tl, Pb or Bi, HSE06 without spin–orbit coupling missed the measured gap by 0.5 eV on average, and was usually too wide."}, "notes": ["The change that spin–orbit coupling makes to the gap is from HSE06 made self-consistent with it.", "In our tests on 16 gaps under 4 eV, HSE06 with the coupling was 0.2 eV narrower than measured on average, and it can be 1 eV narrower in an ionic crystal.", "Coordinates of k are in the reciprocal axes of the conventional cell."], "values": {"band_gap_eV": 3.08, "gap_type": "direct", "valence_top_at": "zone-boundary point k = (0, 1, 0)", "conduction_bottom_at": "zone-boundary point k = (0, 1, 0)", "least_direct_gap_eV": 3.08, "band_gap_with_spin_orbit_eV": 2.33, "least_direct_gap_with_spin_orbit_eV": 2.33}, "structure": {"cell": {"a": 6.004, "b": 10.223, "c": 5.993, "beta": 110.71}, "sites": [["Na", "4e", 0, 0.5792, 0.25], ["Ca", "4e", 0, 0.2552, 0.25], ["Bi", "4e", 0, 0.9126, 0.25], ["O", "4c", 0.25, 0.25, 0], ["O", "8f", 0.2348, 0.0901, 0.5008]], "relaxed_in": "r²SCAN", "starting_structure": "a calculated one, made by putting other elements into a structure from the Materials Project or the Crystallography Open Database and relaxing it with the learned potential PET-OMat"}, "ground_state": {"method": "r²SCAN", "program": "dft", "energy_above_hull_meV_per_atom": 39, "band_gap_eV": 2.56, "band_gap_with_spin_orbit_eV": 1.84, "magnetic_order": "none"}, "notes_on_the_results": {"notes": ["The valence bands are as high at Γ, to within 0.01 eV."]}, "run_times": {"this_property": ["HSE06 single point with band energies, 2 runs (12 atoms): 8 s (3×3×3 k-mesh, bands at 1 k-point) and 15 s (63 k-points, bands at 5 k-points) on 16 vCPUs.", "HSE06+SOC single point with band energies (12 atoms, 3×3×3 k-mesh, bands at 1 k-point): 27 s on 16 vCPUs (AMD EPYC 9R45).", "Together these used 13 vCPU-minutes."]}}